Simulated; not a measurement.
{"formula": "Ca4PtAg", "space_group": "P4/mmm", "property": "optical response and colour of a metal", "method": {"name": "r²SCAN", "program": "dft", "known_error": "In our tests on 21 metals, its reflectance near 633 nm missed the measured one by 4 percentage points in the median, but by 19 to 28 in copper, TiN and AuAl₂, and in an earlier test by 38 in VN."}, "notes": ["The spectrum is that of independent particles, without local fields or spin–orbit coupling. The free electrons' damping isn't calculated, but taken as 0.1 eV. The transitions between bands are smeared by 0.1 eV, and their lifetimes, which would smooth peaks and dips, are left out.", "A reflectance is a flat surface's at normal incidence, and the colour is that of its mirror reflection in daylight. They and ε are means over polarisations. The film is free-standing and has that mean ε, and the sunlight is AM1.5G. The sphere is far smaller than the wavelength, and a value for a range is a mean over photon energy.", "The lowest plasmon is taken as the first energy at which ε₁ rises through zero with an ε₂ under 2, or under 5 if that zero is sharp. The strongest peak of energy loss can lie far higher."], "structure": {"cell": {"a": 5.027, "c": 7.182}, "sites": [["Ca", "4i", 0, 0.5, 0.2368], ["Pt", "1a", 0, 0, 0], ["Ag", "1d", 0.5, 0.5, 0.5]], "relaxed_in": "r²SCAN", "starting_structure": "a calculated one from the Alexandria database"}, "values": {"unscreened_plasma_energy_of_free_electrons_eV": 3.51, "least_unscreened_plasma_energy_over_polarisations_eV": 3.46, "polarisation_of_plasmon_and_onset": "none, as they are those of the mean ε", "lowest_plasmon_eV": 3.22, "interband_onset_eV": null, "width_of_clear_window_above_plasmon_eV": 0.0, "reflectance_percent": {"450 nm": 69, "550 nm": 79, "633 nm": 72, "650 nm": 71}, "permittivity_at_633_nm": {"ε1": -14, "ε2": 13}, "interband_ε2": {"0.5 eV": 24, "0.75 eV": 32, "1 eV": 25, "1.25 eV": 26, "1.5 eV": 26, "2 eV": 12, "3 eV": 1.1, "5 eV": 3.7}, "plasmonic_quality_−ε1/ε2_at_633_nm": 1.0, "colour_CIELAB": {"L*": 90, "a*": -6, "b*": 6, "C*": 8}, "sunlight_absorbed_by_an_opaque_piece_percent": 35, "daylight_through_a_10_nm_film_percent": 45, "width_of_hyperbolic_range_eV": 0.0, "absorption_of_a_small_sphere_in_water_um2_per_um3": {"400 to 700 nm": 60, "700 to 1350 nm": 5.4}, "mean_interband_ε2_from_800_to_2500_nm": 27}, "ground_state": {"method": "r²SCAN", "program": "dft", "energy_above_hull_meV_per_atom": 79, "magnetic_order": "none"}, "notes_on_the_results": {"notes": ["The free electrons' plasma energy is 3.51 eV (3.5 across c and 3.6 along c). The mean ε₁ first rises through zero at 0.69 eV, but with an ε₂ of 33 that is too damped to count as a plasmon. The lowest zero that is sharp, or has little loss, is the plasmon at 3.22 eV. By axis, the lowest plasmons are: 3.24 eV (a zero at 0.68 eV is too damped) across c and 3.20 eV (a zero at 0.72 eV is too damped) along c.", "Up to 8 eV, the mean ε₂ of the transitions between bands has local peaks of 33 at 0.8 eV, 4.7 at 4.0 eV, 4.5 at 5.3 eV and 4.7 at 5.9 eV. It is already over 1 at 0.3 eV, the lowest energy that is looked at, so no onset is given. It is over 1 at the plasmon, so no clear window, in which it would stay under 1, opens there.", "Between 0.5 and 5 eV, a small sphere of it in water absorbs with its most prominent peak at 2.92 eV, where its cross-section for each volume is 186 μm² per μm³ and ε is −3.3 + 1.6i for the polarisation that absorbs most. The sphere's plasmon needs ε₁ near −3.5 and a small ε₂.", "From 5.35 eV to 5.62 eV, ε₁ is negative for one polarisation and positive for another, and that is the widest of several such stretches. But to count as hyperbolic it has to be larger in size than ε₂ in both, and no such range is 0.05 eV wide. Within that stretch it comes nearest at 5.53 eV, where ε is −0.63 + 3.5i across c and 0.64 + 3.5i along c."]}, "run_times": {"this_property": ["r²SCAN single point with independent-particle optics (6 atoms, 360 k-points, 180-point k-mesh for the optics, 115 bands, k·p interpolation between the k-points): 31 s on 4 vCPUs (AMD EPYC)."]}}